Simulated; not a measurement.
{"formula": "W2MoTe4Se2", "space_group": "P3m1", "property": "band gap under pressure", "method": {"name": "r²SCAN+rVV10, from cells of slightly less and more volume with the shape and atoms relaxed, at 0 K", "program": "dft", "known_error": "In our tests of r²SCAN on nine mostly stiff crystals without moments, the gap's dE/d ln V was on average 1.0 eV from the measured one and its dE/dP 7 meV per GPa, though a soft crystal's error per GPa can be many times that."}, "notes": ["Its molecules, chains or layers are only weakly bound to one another, so the modulus, and any slope per GPa, is rough.", "The remaining notes are on the crystal's structure and ground state.", "The ground state's two gaps alone don't show whether spin–orbit coupling has inverted the bands.", "With spin–orbit coupling a gap in r²SCAN+rVV10 is usually too narrow, unless the bands are inverted, so it needn't be nearer the real one than the gap without."], "caution": "Some of these results are doubtful; see the notes after them.", "structure": {"cell": {"a": 3.451, "c": 21.481}, "sites": [["W", "1a", 0, 0, 0], ["W", "1b", "1/3", "2/3", 0.3173], ["Mo", "1a", 0, 0, 0.652], ["Te", "1a", 0, 0, 0.2319], ["Te", "1a", 0, 0, 0.4027], ["Te", "1b", "1/3", "2/3", 0.5668], ["Te", "1b", "1/3", "2/3", 0.7371], ["Se", "1b", "1/3", "2/3", 0.0752], ["Se", "1b", "1/3", "2/3", 0.9248]], "relaxed_in": "r²SCAN+rVV10", "starting_structure": "a calculated one from the Alexandria database"}, "values": {"gap_slope_with_pressure_meV_per_GPa": 47.3, "gap_slope_with_log_volume_eV": -1.51, "least_direct_gap_slope_with_log_volume_eV": -1.51, "hydrostatic_bulk_modulus_GPa": 31.9}, "ground_state": {"method": "r²SCAN+rVV10", "program": "dft", "energy_above_hull_meV_per_atom": 51, "band_gap_eV": 0.49, "band_gap_with_spin_orbit_eV": 0.25, "magnetic_order": "none"}, "notes_on_the_results": {"notes": ["With 2% less and more volume (steps of 0.02 in ln V), and the shape and atoms relaxed, the pressure changes by +0.72 and −0.55 GPa, which is a bulk modulus of 31.9 GPa. Each 1% of volume changes a by 0.14% and c by 0.72%.", "The r²SCAN+rVV10 gap changes by +30 meV when squeezed and by −31 meV when stretched, so dE/d ln V is −1.51 eV and dE/dP is 47.3 meV per GPa.", "The gap stays direct, so the least direct gap has nearly the same slope.", "Its elastic constants didn't settle whether the structure is mechanically stable, and these results are for it with its symmetry kept.", "Spin–orbit coupling may invert the bands, and these values, which leave it out, could then be far off.", "The remaining notes are on the crystal's structure and ground state.", "In r²SCAN+rVV10, a gap as narrow as this crystal's is often half the real one, or less."]}, "run_times": {"this_property": ["r²SCAN+rVV10 relaxation in a fixed cell, 7 runs (9 atoms, 225 k-points): from 12 s (3 steps) to 33 s (4 steps) on 16 vCPUs, summing to 2.2 min.", "r²SCAN+rVV10 single point with band energies, 3 runs (9 atoms, 144 k-points, bands at 28 k-points): 32 to 34 s each on 4 vCPUs (Intel Xeon), summing to 98 s.", "Together these used 42 vCPU-minutes."]}}